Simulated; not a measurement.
{"formula": "Sc3RhAl2", "space_group": "P4/mmm", "property": "Bader charges", "method": {"name": "r²SCAN, with Bader's analysis of the density", "program": "our DFT code", "known_error": "In our tests on over 100 crystals, our DFT code's and VASP's mean charges of an element differed by 0.01 e in the median, and by about 0.3 e at most, in perchlorates, where our DFT code's match a calculation with all the electrons."}, "notes": ["Sites are numbered by element in the order of the structure's list, and are given only where an element's atoms differ by 0.05 e or more.", "A Bader charge is not an oxidation state: in a salt it's usually smaller, and in an alloy it also counts how the atoms share the space.", "Our own script averages the atoms' charges, and gives any maximum of the density on a bond between two like atoms of a non-metal or metalloid to those atoms.", "Electrons between the atoms, as in an electride, count as an atom's unless the density has a maximum there."], "values": {"mean_charges_e": {"Sc": 1.41, "Rh": -1.88, "Al": -1.17}, "charges_of_unlike_sites_e": {"Sc1": 1.3, "Sc2": 1.46}, "mean_basin_volumes_Å3": {"Sc": 11.6, "Rh": 25.4, "Al": 24.9}}, "structure": {"cell": {"a": 3.335, "c": 9.896}, "sites": [["Sc", "1a", 0, 0, 0], ["Sc", "2g", 0, 0, 0.3474], ["Rh", "1d", 0.5, 0.5, 0.5], ["Al", "2h", 0.5, 0.5, 0.1742]], "relaxed_in": "r²SCAN", "starting_structure": "a calculated one from the Alexandria database"}, "ground_state": {"method": "r²SCAN", "program": "our DFT code", "energy_above_hull_meV_per_atom": 28, "magnetic_order": "none"}, "run_times": {"this_property": ["Our DFT code, r²SCAN single point with Bader charges (6 atoms, 768 k-points): 14 s on 4 vCPUs (AMD EPYC)."]}}